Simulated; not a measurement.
{"formula": "Rb3Cu2MnBr8", "space_group": "P-3m1", "property": "relaxed structure and formation energy", "method": {"name": "r²SCAN+U+rVV10 (U = 1.7 eV on Mn)", "program": "dft", "known_error": "On oxides and halides with a U in our tests, it missed measured formation enthalpies by 0.03 eV per atom and volumes by 2% on average. Its competing phases and elements may have used any of our builds. Put on one zero, their energies agreed within 0.13 meV per atom in nine of ten, but about one magnetic run in fifty ended in another state."}, "notes": ["A learned potential took the relaxation's first steps, and DFT finished it. No distortion of lower symmetry was looked for, except any that an order of spins or orbitals brings, so the crystal may be unstable against one.", "The hull is built from a list of measured and predicted phases of these elements, in the same method. Most of those were relaxed by a learned potential and then loosely by DFT, which in a few left the potential's cell as it was.", "The energies of the metals with a U, and of O₂, F₂ and Cl₂, each have a shift that is fitted to measured formation enthalpies.", "The states at the Fermi level are averaged over about 0.1 eV.", "A label such as Rb1 counts that element's sites, in the structure's order.", "The formation energy is relative to bcc Rb, fcc Cu, Mn's fitted energy and solid Br₂.", "Our list of phases has no other structure of this formula, so none was compared.", "r²SCAN binds monovalent Cu in halides too weakly against divalent Cu and the metal, by 0.3 to 0.5 eV for each Cu atom in our tests against measurement. So it makes the real CuCl, CuBr and CuI unstable, and halides with less Cu too stable.", "r²SCAN+U+rVV10 can choose the wrong magnetic order, or give one to a crystal that really has none."], "caution": "Some of these results are doubtful; see the notes after them.", "values": {"formation_energy_eV_per_atom": -1.236, "energy_above_hull_meV_per_atom": 52, "band_gap_eV": 0.0, "states_at_fermi_level_per_eV_per_atom": 0.32, "unenhanced_sommerfeld_coefficient_mJ_per_K2_per_mol_of_atoms": 0.76, "density_g_per_cm3": 4.06, "volume_Å3_per_atom": 31.47, "magnetic_order": "ferrimagnetic", "kind_of_order_is_decided_in_this_method": false, "net_moment_μB_per_formula_unit": 4.0, "dimensions_of_bonding": 3, "is_polar": false, "nearest_neighbours_Å": {"Cu–Br": 2.29, "Mn–Br": 2.64, "Rb–Br": 3.23}, "neighbours": {"Rb1": "12 Br (6 at 3.73 and 6 at 4.25 Å) [distorted RbBr₁₂ icosahedron]", "Rb2": "10 Br (1 at 3.23, 3 at 3.52 and 6 at 3.70 Å)", "Cu": "4 Br (1 at 2.29 and 3 at 2.45 Å) [CuBr₄ tetrahedron, angles 99 to 118°]", "Mn": "6 Br at 2.64 Å [MnBr₆ octahedron, angles 86 to 94°]", "Br1": "1 Cu at 2.29 Å and 4 Rb (1 at 3.23 and 3 at 4.25 Å)", "Br2": "1 Cu at 2.45 Å, 1 Mn at 2.64 Å (Cu–Br–Mn 170°) and 4 Rb (1 at 3.52, 2 at 3.70 and 1 at 3.73 Å)"}, "shortest_distances_of_other_pairs_Å": {"Rb–Cu": 3.94}, "lowest_mixture_of_other_formulas": [{"formula": "Rb4MnBr6", "space_group": "R-3c", "share_of_atoms": 0.393, "formation_energy_eV_per_atom": -1.812, "structure_is_by_analogy": true}, {"formula": "Cu3Br4", "space_group": "P-43m", "share_of_atoms": 0.25, "formation_energy_eV_per_atom": -0.405, "structure_is_from": "OQMD"}, {"formula": "RbCuBr3", "space_group": "I4/mcm", "share_of_atoms": 0.179, "formation_energy_eV_per_atom": -1.071, "structure_is_from": "OQMD"}, {"formula": "RbMnBr3", "space_group": "Pnma", "share_of_atoms": 0.179, "formation_energy_eV_per_atom": -1.585, "structure_is_by_analogy": true}], "energy_above_that_mixture_meV_per_atom": 52}, "structure": {"cell": {"a": 7.333, "c": 9.461}, "sites": [["Rb", "1a", 0, 0, 0], ["Rb", "2d", "1/3", "2/3", 0.3788], ["Cu", "2d", "1/3", "2/3", 0.7955], ["Mn", "1b", 0, 0, 0.5], ["Br", "2d", "1/3", "2/3", 0.0373], ["Br", "6i", 0.1636, 0.8364, 0.6729]], "relaxed_in": "r²SCAN+U+rVV10 (U = 1.7 eV on Mn)", "before_relaxation": {"source": "a calculated one from the Alexandria database", "space_group": "P-3m1", "cell": {"a": 7.5, "c": 9.674}, "sites": [["Rb", "1a", 0, 0, 0], ["Rb", "2d", "1/3", "2/3", 0.3651], ["Cu", "2d", "1/3", "2/3", 0.7807], ["Mn", "1b", 0, 0, 0.5], ["Br", "2d", "1/3", "2/3", 0.0198], ["Br", "6i", 0.1619, 0.8381, 0.6644]]}}, "notes_on_the_results": {"notes": ["Through its 4 Br, Cu shares corners with 3 Mn. Through its 6 Br, Mn shares corners with 6 Cu. That count leaves out Rb.", "The magnetic order is undecided, since the lowest states are too close to rank with confidence.", "The Mn ions lie on a symmetry axis and, by a rough count from the net moment, may have their d level partly filled. Uniform strains that split it led to no clearly lower state, but no run started from a Jahn–Teller distortion that alternates from ion to ion. So r²SCAN+U+rVV10 could have missed a gap that needs such a distortion, or an order of the orbitals or charges.", "Occupations of the d shells' natural orbitals, out of 1 for each spin, with U = 1.7 eV on Mn: Mn, majority 1.00 × 3, 0.97 × 2 and minority 0.11 × 2, 0.03 × 3.", "The electrons with a U may settle in several states, and this is the lowest that a search found in this cell.", "Its Fermi level lies about 0.2 eV below a gap of about 2.5 eV, with 1 hole between them for every 14 atoms.", "The crystal comes out as a metal with its U, which suits insulators: a U favours moments, and an order of charges or orbitals that would open a gap can be missed."]}, "run_times": {"relaxation_and_ground_state": ["The learned potential PET-OMat, first guess at the structure, which DFT may not use (14 atoms): 9 s on 4 vCPUs (Intel Xeon).", "r²SCAN+U+rVV10 single point, 8 runs (14 atoms, spin-polarised): from 12 s (18 k-points, light settings) to 32 s (48 k-points, light settings) on 4 vCPUs (Intel Xeon), summing to 3.1 min.", "r²SCAN+U+rVV10 single point, 11 runs (spin-polarised): from 6 s (28 atoms, 32 k-points, light settings) to 56 s (28 atoms, 144 k-points) on 16 vCPUs, summing to 4.1 min.", "r²SCAN+U+rVV10 search for the lowest filling of the orbitals, 2 runs (14 atoms, 9 k-points, spin-polarised, light settings): 30 to 35 s each on 4 vCPUs (Intel Xeon).", "r²SCAN+U+rVV10 relaxation (14 atoms, 100 k-points, spin-polarised, 5 steps): 21 s on 16 vCPUs (Intel Xeon).", "r²SCAN+U+rVV10 single point with band energies, 2 runs (14 atoms, 288 k-points, spin-polarised): 10 s (bands at 3 k-points) and 43 s (bands at 74 k-points) on 16 vCPUs.", "Together these used 1.7 vCPU-hours."]}}